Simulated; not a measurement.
{"series": "the step X–H + H′₂ → X–H′ + HH′ (X is the site's own atom), at the dangling bonds in a stack of HfO₂ on Ge(001)", "what_changes": "the site", "about": "These values are gathered from the members' own records, and the series may have further members that aren't given here. A pair of members is compared in the methods that have both. The methods disagree on it if two put it in opposite orders, each by more than any stated margin, and it's otherwise too close to tell if one is within that margin. Signs are counted likewise. A percentage is null where the mean size is within the margin. Agreement between methods doesn't show that they're right.", "quantities": [{"quantity": "the barrier from the start, in eV", "methods_and_checks": ["Plane-wave PAW DFT, with waves that fade out about a cutoff of 510 eV and end at 561, the one k-point (¼, ¼, ¼) and 0.01 eV of Gaussian smearing. A learned potential proposed each route, and r²SCAN and HSE06 each relaxed its ends and its elastic band, unless a member's note says otherwise. The other hybrids are single points on HSE06's path, and the other functionals on r²SCAN's. Each member has its own lowest route, so the partner atoms can differ, as well as what the series changes. A route has a start and an end. Each is this route's own local minimum, with the reactants or the products side by side, and their lowest form can lie well under it. Against 10 measured activation energies of H₂'s reaction with dangling bonds and of the H's loss, with zero-point terms, HSE06 was 0.35 eV off on average (16% of their size). That missed our marks, but beat predicting no change between like cases. The others' mean misses were: HISS 0.36 eV (17%), r²SCAN 0.39 eV (18%). At the Si and Ge of a channel, its barriers counted from H₂ in the gas were on average 0.33 eV too low (21%), and its energies to free an H atom 0.48 eV too high (18%). Some of the measured barriers count from H₂ dissolved in the oxide, which could move that first error by 0.1 eV (6%) either way. Those are all in Si, SiGe, SiC or SiO₂, and no other material's, passivant's or step's energy was checked."], "members": [{"member": "a dangling bond on Ge, backed by three Ge, at H107, 0.7 Å into the Ge from interface 2, the lower (001) face of Ge under HfO₂", "note": "In HSE06 and r²SCAN the program warned that an end may lie above its minimum, which would make the barrier from it too low. In HSE06 the path passes a well of at least 1.47 eV, so it is more than one step, and only one of its tops was climbed. In HSE06 the path dips at least 0.66 eV under its start on that side of the top, so the barrier from that dip is higher. In r²SCAN the path passes a well of at least 0.57 eV, so it is more than one step, and only one of its tops was climbed. In r²SCAN the path dips at least 0.57 eV under its start on that side of the top, so the barrier from that dip is higher.", "HSE06": 1.24, "HISS": 1.44, "r²SCAN": 1.19, "r²SCAN+rVV10": 1.18, "RPBE": 1.1}, {"member": "a dangling bond on Ge, backed by two Ge and one O, at H105, 0.4 Å into the Ge from interface 2, the lower (001) face of Ge under HfO₂", "note": "In HSE06 and r²SCAN the program warned that an end may lie above its minimum, which would make the barrier from it too low. In HSE06 the path from the end has to climb at least 0.96 eV out of a well past the top, which is more than its barrier. So no rate is given that way. In HSE06 the path passes a well of at least 0.96 eV, so it is more than one step, and only one of its tops was climbed. In HSE06 the path dips at least 0.71 eV under its start on that side of the top, so the barrier from that dip is higher. In r²SCAN the path passes a well of at least 0.81 eV, so it is more than one step, and only one of its tops was climbed. In r²SCAN the path dips at least 0.59 eV under its start on that side of the top, so the barrier from that dip is higher.", "HSE06": 0.54, "HISS": 0.68, "r²SCAN": 0.63, "r²SCAN+rVV10": 0.61, "RPBE": 0.51}], "agreement": {"margin": 0.05, "all methods": {"on_each_member's_sign": {"agree": 2, "disagree": 0}, "on_each_pair's_order": {"agree": 1, "disagree": 0}}, "HISS against HSE06": {"on_each_member's_sign": {"agree": 2, "disagree": 0}, "on_each_pair's_order": {"agree": 1, "disagree": 0}, "mean_difference": 0.17, "mean_absolute_difference_as_percent_of_the_mean_size": 19.1, "mean_absolute_difference_in_changes_between_members_as_percent_of_their_mean_size": 8.6}, "r²SCAN against HSE06": {"on_each_member's_sign": {"agree": 2, "disagree": 0}, "on_each_pair's_order": {"agree": 1, "disagree": 0}, "mean_difference": 0.02, "mean_absolute_difference_as_percent_of_the_mean_size": 7.9, "mean_absolute_difference_in_changes_between_members_as_percent_of_their_mean_size": 20.0}, "r²SCAN+rVV10 against HSE06": {"on_each_member's_sign": {"agree": 2, "disagree": 0}, "on_each_pair's_order": {"agree": 1, "disagree": 0}, "mean_difference": 0.005, "mean_absolute_difference_as_percent_of_the_mean_size": 7.3, "mean_absolute_difference_in_changes_between_members_as_percent_of_their_mean_size": 18.6}, "RPBE against HSE06": {"on_each_member's_sign": {"agree": 2, "disagree": 0}, "on_each_pair's_order": {"agree": 1, "disagree": 0}, "mean_difference": -0.085, "mean_absolute_difference_as_percent_of_the_mean_size": 9.6, "mean_absolute_difference_in_changes_between_members_as_percent_of_their_mean_size": 15.7}}}, {"quantity": "the reverse barrier, in eV", "methods_and_checks": ["Plane-wave PAW DFT, with waves that fade out about a cutoff of 510 eV and end at 561, the one k-point (¼, ¼, ¼) and 0.01 eV of Gaussian smearing. A learned potential proposed each route, and r²SCAN and HSE06 each relaxed its ends and its elastic band, unless a member's note says otherwise. The other hybrids are single points on HSE06's path, and the other functionals on r²SCAN's. Each member has its own lowest route, so the partner atoms can differ, as well as what the series changes. A route has a start and an end. Each is this route's own local minimum, with the reactants or the products side by side, and their lowest form can lie well under it. Against 10 measured activation energies of H₂'s reaction with dangling bonds and of the H's loss, with zero-point terms, HSE06 was 0.35 eV off on average (16% of their size). That missed our marks, but beat predicting no change between like cases. The others' mean misses were: HISS 0.36 eV (17%), r²SCAN 0.39 eV (18%). At the Si and Ge of a channel, its barriers counted from H₂ in the gas were on average 0.33 eV too low (21%), and its energies to free an H atom 0.48 eV too high (18%). Some of the measured barriers count from H₂ dissolved in the oxide, which could move that first error by 0.1 eV (6%) either way. Those are all in Si, SiGe, SiC or SiO₂, and no other material's, passivant's or step's energy was checked."], "members": [{"member": "a dangling bond on Ge, backed by three Ge, at H107, 0.7 Å into the Ge from interface 2, the lower (001) face of Ge under HfO₂", "note": "In HSE06 and r²SCAN the program warned that an end may lie above its minimum, which would make the barrier from it too low. In HSE06 the path passes a well of at least 1.47 eV, so it is more than one step, and only one of its tops was climbed. In HSE06 the path dips at least 0.66 eV under its start on that side of the top, so the barrier from that dip is higher. In r²SCAN the path passes a well of at least 0.57 eV, so it is more than one step, and only one of its tops was climbed. In r²SCAN the path dips at least 0.57 eV under its start on that side of the top, so the barrier from that dip is higher.", "HSE06": 1.25, "HISS": 1.44, "r²SCAN": 1.2, "r²SCAN+rVV10": 1.18, "RPBE": 1.1}, {"member": "a dangling bond on Ge, backed by two Ge and one O, at H105, 0.4 Å into the Ge from interface 2, the lower (001) face of Ge under HfO₂", "note": "In HSE06 and r²SCAN the program warned that an end may lie above its minimum, which would make the barrier from it too low. In HSE06 the path from the end has to climb at least 0.96 eV out of a well past the top, which is more than its barrier. So no rate is given that way. In HSE06 the path passes a well of at least 0.96 eV, so it is more than one step, and only one of its tops was climbed. In HSE06 the path dips at least 0.71 eV under its start on that side of the top, so the barrier from that dip is higher. In r²SCAN the path passes a well of at least 0.81 eV, so it is more than one step, and only one of its tops was climbed. In r²SCAN the path dips at least 0.59 eV under its start on that side of the top, so the barrier from that dip is higher.", "HSE06": 0.54, "HISS": 0.68, "r²SCAN": 0.63, "r²SCAN+rVV10": 0.61, "RPBE": 0.51}], "agreement": {"margin": 0.05, "all methods": {"on_each_member's_sign": {"agree": 2, "disagree": 0}, "on_each_pair's_order": {"agree": 1, "disagree": 0}}, "HISS against HSE06": {"on_each_member's_sign": {"agree": 2, "disagree": 0}, "on_each_pair's_order": {"agree": 1, "disagree": 0}, "mean_difference": 0.165, "mean_absolute_difference_as_percent_of_the_mean_size": 18.4, "mean_absolute_difference_in_changes_between_members_as_percent_of_their_mean_size": 7.0}, "r²SCAN against HSE06": {"on_each_member's_sign": {"agree": 2, "disagree": 0}, "on_each_pair's_order": {"agree": 1, "disagree": 0}, "mean_difference": 0.02, "mean_absolute_difference_as_percent_of_the_mean_size": 7.8, "mean_absolute_difference_in_changes_between_members_as_percent_of_their_mean_size": 19.7}, "r²SCAN+rVV10 against HSE06": {"on_each_member's_sign": {"agree": 2, "disagree": 0}, "on_each_pair's_order": {"agree": 1, "disagree": 0}, "mean_difference": 0.0, "mean_absolute_difference_as_percent_of_the_mean_size": 7.8, "mean_absolute_difference_in_changes_between_members_as_percent_of_their_mean_size": 19.7}, "RPBE against HSE06": {"on_each_member's_sign": {"agree": 2, "disagree": 0}, "on_each_pair's_order": {"agree": 1, "disagree": 0}, "mean_difference": -0.09, "mean_absolute_difference_as_percent_of_the_mean_size": 10.1, "mean_absolute_difference_in_changes_between_members_as_percent_of_their_mean_size": 16.9}}}, {"quantity": "the reaction energy, in eV", "methods_and_checks": ["Plane-wave PAW DFT, with waves that fade out about a cutoff of 510 eV and end at 561, the one k-point (¼, ¼, ¼) and 0.01 eV of Gaussian smearing. A learned potential proposed each route, and r²SCAN and HSE06 each relaxed its ends and its elastic band, unless a member's note says otherwise. The other hybrids are single points on HSE06's path, and the other functionals on r²SCAN's. Each member has its own lowest route, so the partner atoms can differ, as well as what the series changes. A route has a start and an end. Each is this route's own local minimum, with the reactants or the products side by side, and their lowest form can lie well under it. Against 10 measured activation energies of H₂'s reaction with dangling bonds and of the H's loss, with zero-point terms, HSE06 was 0.35 eV off on average (16% of their size). That missed our marks, but beat predicting no change between like cases. The others' mean misses were: HISS 0.36 eV (17%), r²SCAN 0.39 eV (18%). At the Si and Ge of a channel, its barriers counted from H₂ in the gas were on average 0.33 eV too low (21%), and its energies to free an H atom 0.48 eV too high (18%). Some of the measured barriers count from H₂ dissolved in the oxide, which could move that first error by 0.1 eV (6%) either way. Those are all in Si, SiGe, SiC or SiO₂, and no other material's, passivant's or step's energy was checked."], "members": [{"member": "a dangling bond on Ge, backed by three Ge, at H107, 0.7 Å into the Ge from interface 2, the lower (001) face of Ge under HfO₂", "note": "In HSE06 and r²SCAN the program warned that an end may lie above its minimum, which would make the barrier from it too low. In HSE06 the path passes a well of at least 1.47 eV, so it is more than one step, and only one of its tops was climbed. In HSE06 the path dips at least 0.66 eV under its start on that side of the top, so the barrier from that dip is higher. In r²SCAN the path passes a well of at least 0.57 eV, so it is more than one step, and only one of its tops was climbed. In r²SCAN the path dips at least 0.57 eV under its start on that side of the top, so the barrier from that dip is higher.", "HSE06": 0.0, "HISS": 0.0, "r²SCAN": 0.0, "r²SCAN+rVV10": 0.0, "RPBE": 0.0}, {"member": "a dangling bond on Ge, backed by two Ge and one O, at H105, 0.4 Å into the Ge from interface 2, the lower (001) face of Ge under HfO₂", "note": "In HSE06 and r²SCAN the program warned that an end may lie above its minimum, which would make the barrier from it too low. In HSE06 the path from the end has to climb at least 0.96 eV out of a well past the top, which is more than its barrier. So no rate is given that way. In HSE06 the path passes a well of at least 0.96 eV, so it is more than one step, and only one of its tops was climbed. In HSE06 the path dips at least 0.71 eV under its start on that side of the top, so the barrier from that dip is higher. In r²SCAN the path passes a well of at least 0.81 eV, so it is more than one step, and only one of its tops was climbed. In r²SCAN the path dips at least 0.59 eV under its start on that side of the top, so the barrier from that dip is higher.", "HSE06": 0.0, "HISS": 0.0, "r²SCAN": 0.0, "r²SCAN+rVV10": 0.0, "RPBE": 0.0}], "agreement": {"margin": 0.05, "all methods": {"on_each_member's_sign": {"agree": 0, "disagree": 0, "too_close_to_tell": 2}, "on_each_pair's_order": {"agree": 0, "disagree": 0, "too_close_to_tell": 1}}, "HISS against HSE06": {"on_each_member's_sign": {"agree": 0, "disagree": 0, "too_close_to_tell": 2}, "on_each_pair's_order": {"agree": 0, "disagree": 0, "too_close_to_tell": 1}, "mean_difference": 0.0, "mean_absolute_difference_as_percent_of_the_mean_size": null, "mean_absolute_difference_in_changes_between_members_as_percent_of_their_mean_size": null}, "r²SCAN against HSE06": {"on_each_member's_sign": {"agree": 0, "disagree": 0, "too_close_to_tell": 2}, "on_each_pair's_order": {"agree": 0, "disagree": 0, "too_close_to_tell": 1}, "mean_difference": 0.0, "mean_absolute_difference_as_percent_of_the_mean_size": null, "mean_absolute_difference_in_changes_between_members_as_percent_of_their_mean_size": null}, "r²SCAN+rVV10 against HSE06": {"on_each_member's_sign": {"agree": 0, "disagree": 0, "too_close_to_tell": 2}, "on_each_pair's_order": {"agree": 0, "disagree": 0, "too_close_to_tell": 1}, "mean_difference": 0.0, "mean_absolute_difference_as_percent_of_the_mean_size": null, "mean_absolute_difference_in_changes_between_members_as_percent_of_their_mean_size": null}, "RPBE against HSE06": {"on_each_member's_sign": {"agree": 0, "disagree": 0, "too_close_to_tell": 2}, "on_each_pair's_order": {"agree": 0, "disagree": 0, "too_close_to_tell": 1}, "mean_difference": 0.0, "mean_absolute_difference_as_percent_of_the_mean_size": null, "mean_absolute_difference_in_changes_between_members_as_percent_of_their_mean_size": null}}}, {"quantity": "the top's height over the separated reactants, with the site neutral, any molecule in the gas and any carrier at the band edge of Ge, in eV", "methods_and_checks": ["Plane-wave PAW DFT, with waves that fade out about a cutoff of 510 eV and end at 561, the one k-point (¼, ¼, ¼) and 0.01 eV of Gaussian smearing. A learned potential proposed each route, and r²SCAN and HSE06 each relaxed its ends and its elastic band, unless a member's note says otherwise. The other hybrids are single points on HSE06's path, and the other functionals on r²SCAN's. Each member has its own lowest route, so the partner atoms can differ, as well as what the series changes. A route has a start and an end. Each is this route's own local minimum, with the reactants or the products side by side, and their lowest form can lie well under it. Against 10 measured activation energies of H₂'s reaction with dangling bonds and of the H's loss, with zero-point terms, HSE06 was 0.35 eV off on average (16% of their size). That missed our marks, but beat predicting no change between like cases. The others' mean misses were: HISS 0.36 eV (17%), r²SCAN 0.39 eV (18%). At the Si and Ge of a channel, its barriers counted from H₂ in the gas were on average 0.33 eV too low (21%), and its energies to free an H atom 0.48 eV too high (18%). Some of the measured barriers count from H₂ dissolved in the oxide, which could move that first error by 0.1 eV (6%) either way. Those are all in Si, SiGe, SiC or SiO₂, and no other material's, passivant's or step's energy was checked."], "members": [{"member": "a dangling bond on Ge, backed by three Ge, at H107, 0.7 Å into the Ge from interface 2, the lower (001) face of Ge under HfO₂", "note": "In HSE06 and r²SCAN the program warned that an end may lie above its minimum, which would make the barrier from it too low. In HSE06 the path passes a well of at least 1.47 eV, so it is more than one step, and only one of its tops was climbed. In HSE06 the path dips at least 0.66 eV under its start on that side of the top, so the barrier from that dip is higher. In r²SCAN the path passes a well of at least 0.57 eV, so it is more than one step, and only one of its tops was climbed. In r²SCAN the path dips at least 0.57 eV under its start on that side of the top, so the barrier from that dip is higher.", "HSE06": 1.35, "HISS": 1.51, "r²SCAN": 1.23, "r²SCAN+rVV10": 1.1, "RPBE": 1.44}, {"member": "a dangling bond on Ge, backed by two Ge and one O, at H105, 0.4 Å into the Ge from interface 2, the lower (001) face of Ge under HfO₂", "note": "In HSE06 and r²SCAN the program warned that an end may lie above its minimum, which would make the barrier from it too low. In HSE06 the path from the end has to climb at least 0.96 eV out of a well past the top, which is more than its barrier. So no rate is given that way. In HSE06 the path passes a well of at least 0.96 eV, so it is more than one step, and only one of its tops was climbed. In HSE06 the path dips at least 0.71 eV under its start on that side of the top, so the barrier from that dip is higher. In r²SCAN the path passes a well of at least 0.81 eV, so it is more than one step, and only one of its tops was climbed. In r²SCAN the path dips at least 0.59 eV under its start on that side of the top, so the barrier from that dip is higher.", "HSE06": 1.17, "HISS": 1.25, "r²SCAN": 1.18, "r²SCAN+rVV10": 1.04, "RPBE": 1.43}], "agreement": {"margin": 0.05, "all methods": {"on_each_member's_sign": {"agree": 2, "disagree": 0}, "on_each_pair's_order": {"agree": 0, "disagree": 0, "too_close_to_tell": 1}}, "HISS against HSE06": {"on_each_member's_sign": {"agree": 2, "disagree": 0}, "on_each_pair's_order": {"agree": 1, "disagree": 0}, "mean_difference": 0.12, "mean_absolute_difference_as_percent_of_the_mean_size": 9.5, "mean_absolute_difference_in_changes_between_members_as_percent_of_their_mean_size": 44.4}, "r²SCAN against HSE06": {"on_each_member's_sign": {"agree": 2, "disagree": 0}, "on_each_pair's_order": {"agree": 0, "disagree": 0, "too_close_to_tell": 1}, "mean_difference": -0.055, "mean_absolute_difference_as_percent_of_the_mean_size": 5.2, "mean_absolute_difference_in_changes_between_members_as_percent_of_their_mean_size": 72.2}, "r²SCAN+rVV10 against HSE06": {"on_each_member's_sign": {"agree": 2, "disagree": 0}, "on_each_pair's_order": {"agree": 1, "disagree": 0}, "mean_difference": -0.19, "mean_absolute_difference_as_percent_of_the_mean_size": 15.1, "mean_absolute_difference_in_changes_between_members_as_percent_of_their_mean_size": 66.7}, "RPBE against HSE06": {"on_each_member's_sign": {"agree": 2, "disagree": 0}, "on_each_pair's_order": {"agree": 0, "disagree": 0, "too_close_to_tell": 1}, "mean_difference": 0.175, "mean_absolute_difference_as_percent_of_the_mean_size": 13.9, "mean_absolute_difference_in_changes_between_members_as_percent_of_their_mean_size": 94.4}}}]}